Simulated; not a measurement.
{"formula": "Sn2P2Se6", "space_group": "P2_1/c", "property": "point defect", "of": {"defect": "interstitial H"}, "method": {"name": "r²SCAN+rVV10 supercell at one k-point, searched from several starting structures in PBEsol, corrected for its size, and set against HSE06's band edges", "program": "VASP 6.6.1, with our DFT code for the band edges and the permittivity, and pydefect 0.10.1 for the correction", "known_error": "Hydrogen's levels were 0.07 eV from measured ones on average in eight semiconductors; formation energies were 0.5 eV off for Schottky and Frenkel pairs, nearly all in halides, and a like calculation of neutral oxygen vacancies was 0.8 eV off."}, "notes": ["Charges from +1 to −3 were calculated, in a supercell of 60 atoms whose images lie 10.3 Å apart. There, at one mean-value k-point, away from Γ, VASP relaxed 20 defect structures with PBEsol, and then, with r²SCAN+rVV10, the best at each charge that the defect held. A relaxation stops, often at its first step in the second functional, once it is predicted to gain under 4 meV more in the first or 8 meV in the second, and that gain is counted. One that runs out of steps may have up to 50 meV left. The size correction (after Kumagai and Oba) uses a static permittivity of 29 to 60 by axis.", "A charge more negative than −1 would be unusual for this defect, and isn't counted. Its last electrons may be trapped on the host's atoms beside it. Whether a charge more negative than −1 is stable isn't known, since that turns on an energy that this method can't give.", "H₂ is taken as no richer than at 1000 K and 1 bar, and all else is at 0 K.", "Only its likeliest places were calculated, so a lower one may have been missed. Only the nearest neighbours are listed, so longer bonds may be left out.", "The remaining notes are on the crystal's structure and ground state.", "The gap in r²SCAN+rVV10 is typically 20 to 30% too narrow, by our tests."], "caution": "Some of these results are doubtful; see the notes after them.", "values": {"host_band_gap_eV": 1.71, "stable_charges": [1, -1], "further_charges_may_be_stable": true, "transition_levels": [{"charges": "+1/-1", "above_valence_band_eV": 0.95, "below_conduction_band_eV": 0.76}], "formation_energy_with_fermi_level_at_valence_band_top_eV": {"+1": 0.53, "-1": 2.44}, "formation_energy_with_fermi_level_in_mid_gap_eV": 1.39, "growth_for_these_energies": {"favours_the_defect": "most", "chemical_potentials_from_elements_at_0_K_eV": {"H": -0.71}, "in_equilibrium_with": ["H₂ gas at 1000 K and 1 bar"]}}, "structure": {"cell": {"a": 6.852, "b": 7.673, "c": 11.909, "beta": 124.36}, "sites": [["Sn", "4e", 0.2482, 0.128, 0.2891], ["P", "4e", 0.1224, 0.6062, 0.0673], ["Se", "4e", 0.1048, 0.1881, 0.9412], ["Se", "4e", 0.2912, 0.6985, 0.9646], ["Se", "4e", 0.3783, 0.0065, 0.7669]], "relaxed_in": "r²SCAN+rVV10", "starting_structure": "a measured one from the Crystallography Open Database"}, "ground_state": {"method": "r²SCAN+rVV10", "program": "our DFT code", "energy_above_hull_meV_per_atom": 12, "magnetic_order": "none"}, "notes_on_the_results": {"notes": ["Aligned by the mean electrostatic potential, HSE06's valence-band top lies 0.19 eV below r²SCAN+rVV10's, and its conduction-band bottom 0.17 eV above r²SCAN+rVV10's, whose gap is 1.35 eV with the supercell's settings. These values leave out spin–orbit coupling, which narrows the ground state's gap by 0.03 eV. Unless it is said below, a deep level stays put while those edges move, so its depth changes by that edge's shift.", "The level (+1/−1) takes more than one electron at once (negative U), and there the charge 0 lies 0.53 eV higher with its electron self-trapped (and its self-interaction taken out).", "At a charge of +1, it has 1 Se at 1.52 Å. At a charge of −1, it has 1 P at 1.41 Å. At a charge of −3, it has 1 P at 1.42 Å.", "The following capture's numbers are only for information, and aren't settled, since the energy of one of its two charges isn't. At a charge of −3 the defect can capture a hole from the valence-band top, which frees 1.25 eV. The atoms then move, by 18.7 amu^½ Å in mass-weighted distance, and give 0.58 eV to phonons, so the emission peaks at 0.66 eV. Of that relaxation, 0.09 eV is the correction for the cell's size, mostly for the ions' polarisation beyond it. The motion and its forces are only those within the cell. By the forces that set off that motion, the phonons' mean energy is 18 meV, and so the Huang–Rhys factor is 33. That makes the band 0.24 eV wide at half its height in the cold, and 0.42 eV at 300 K. The two states' parabolas cross 0.19 eV up, which is the classical barrier to capture without light. Any error in HSE06's gap passes into these energies. This capture is at the level (−2/−3), 1.25 eV above the valence-band top and 0.47 eV below the conduction-band bottom. That isn't among the levels above, since the state at a charge of −2 misses being stable by 0.33 eV where it comes nearest. In that state, with one unpaired electron and 65% of the atoms' spin on one P and three Se, it has 1 P at 1.41 Å.", "These numbers aren't settled, and are only for information. With the Fermi level at the valence-band top, the formation energy came out at 4.34 eV at a charge of −2 and 5.58 eV at −3. Counted from the valence-band top, the runs put the level (−1/−3) at 1.57 eV.", "With the Fermi level at the valence-band top, the formation energy is 2.02 eV at a charge of 0. By these runs that charge is never stable.", "Another form of this crystal is 2 meV per atom lower, so this one may be unstable to a distortion that this supercell can't hold."]}, "run_times": {"this_property": ["Our DFT code, r²SCAN single point (20 atoms, 24 k-points): 20 s on 4 vCPUs (AMD EPYC).", "Our DFT code, r²SCAN single point (20 atoms, 72 k-points): 13 s on 16 vCPUs (AMD EPYC).", "Our DFT code, r²SCAN single point with band energies, 3 runs (20 atoms, 24 k-points): from 14 s (bands at 44 k-points) to 22 s (bands at 71 k-points) on 16 vCPUs (AMD EPYC), summing to 52 s.", "Our DFT code, HSE06 single point with band energies (20 atoms, 36 k-points, bands at 6 k-points): 5.8 min on 32 vCPUs (AMD EPYC).", "Our DFT code, r²SCAN single point with band energies (20 atoms, 36 k-points, bands at 4 k-points): 24 s on 4 vCPUs (AMD EPYC).", "Our DFT code, r²SCAN DFPT Γ-point phonons, permittivity and Born charges with their ground state (20 atoms, 36 k-points, further k-points of its own for the field's response): 3.4 min on 16 vCPUs (AMD EPYC).", "Our DFT code, r²SCAN DFPT Γ-point phonons with their ground state (20 atoms, 120 k-points): 3.2 min on 16 vCPUs (AMD EPYC).", "pydefect, finite-size charge corrections, 41 runs: 2 to 4 s each on 4 vCPUs, summing to 93 s.", "Its runs, timed or not, include those on the perfect crystal, and any on an element, but not those behind its hull of competing phases."]}}